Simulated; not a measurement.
{"formula": "FeV2O4", "space_group": "Fd-3m", "property": "relaxed structure and ground state", "method": {"name": "rev-vdW-DF2", "program": "VASP 6.6.1", "in_general": "The crystal is relaxed with density functional theory in VASP, a plane-wave PAW code, using rev-vdW-DF2, a nonlocal van der Waals functional, with spin. DFT starts from a learned potential's guess (PET-MAD or PET-OMat) where that lies near the starting structure, and from the starting structure too where the guess goes far. A few collinear magnetic orders are tried wherever a moment survives, and the relaxation keeps the starting symmetry unless such an order lowers it. All this is at 0 K, for perfectly ordered crystals, without zero-point energy, spin–orbit coupling or a Hubbard U. VASP gives the energies, forces and stresses, and our own optimiser moves the atoms and the cell, with the stress corrected for the finite cutoff.", "caveats": ["This functional's exchange is a GGA's, which makes a magnetic insulator's gap far too narrow, or closes it. In our test rev-vdW-DF2 gave NiCl₂ 1.0 eV, where HSE06 gave 4.2.", "The ground state's runs didn't search the filling of the open d or f shell, so a state of lower energy, perhaps with a gap, may have been missed."]}, "notes": ["This functional's exchange is a GGA's, which makes a magnetic insulator's gap far too narrow, or closes it. In our test rev-vdW-DF2 gave NiCl₂ 1.0 eV, where HSE06 gave 4.2."], "structure": {"origin_choice": 2, "cell": {"a": 8.358}, "sites": [["Fe", "8a", 0.125, 0.125, 0.125], ["V", "16d", 0.5, 0.5, 0.5], ["O", "32e", 0.2587, 0.2587, 0.2587]], "relaxed_in": "rev-vdW-DF2", "starting_structure": "a measured one from the Crystallography Open Database", "before_relaxation": {"space_group": "Fd-3m", "origin_choice": 2, "cell": {"a": 8.453}, "sites": [["Fe", "8a", 0.125, 0.125, 0.125], ["V", "16d", 0.5, 0.5, 0.5], ["O", "32e", 0.261, 0.261, 0.261]]}}, "values": {"volume_Å3_per_atom": 10.42, "density_g_per_cm3": 5.05, "formation_energy_eV_per_atom": -2.065, "band_gap_eV": 0.0, "magnetic_order": "ferrimagnetic", "net_spin_moment_μB_per_formula_unit": 0.0, "largest_atomic_spin_moment_μB": 3.07}, "measured": ["Measured at an unlisted temperature: a = 8.453 Å (Reuter et al., Zeitschrift für anorganische und allgemeine Chemie, 1969; COD 9012329). The relaxed volume is 3.3% smaller. In the measured cell, the relaxed fractional coordinates put every atom within 0.04 Å of its measured place."], "notes_on_the_results": {"notes": ["Relaxed FeV₂O₄: space group Fd-3m, 14 atoms in the primitive cell, 10.42 Å³ per atom, 5.05 g/cm³", "Neighbours: Fe has 4 O at 1.94 Å [FeO₄ tetrahedron]. V has 6 O at 2.02 Å [VO₆ octahedron, angles 86 to 94°]. O has 1 Fe at 1.94 Å and 3 V at 2.02 Å. The shortest V–V distance is 2.95 Å, Fe–V 3.46 Å and Fe–Fe 3.62 Å.", "Formation energy: −2.065 eV per atom, from ferromagnetic bcc Fe (space group Im-3m), bcc V (space group Im-3m) and O₂ molecules.", "Magnetism: undecided, since the runs disagree on how the lowest states rank. One has a net moment of 2.3 μB per formula unit, and the results here are for another, which is ferrimagnetic, with no net moment. Spins are parallel out to 2.95 Å, and opposed in all of the Fe–V pairs at 3.46 Å and in none of the Fe–Fe pairs at 3.62 Å. The moments within atomic spheres, whose radii are about 0.4 of each atom's shortest bond and so grow with it, are Fe 3.07, V −1.46, O 0.07 μB.", "This is the lowest state found from 20 collinear starts. On the structure relaxed from parallel spins, rougher runs with fewer k-points give the states these energies in meV per Fe or V atom, by the share of pairs that are opposed: parallel, 0; half of V–V at 2.96 Å, 3/4 of Fe–V at 3.47 Å and none of Fe–Fe at 3.63 Å, +19.0; 2/3 of V–V at 2.96 Å, half of Fe–V at 3.47 Å and all of Fe–Fe at 3.63 Å, +39. The order that ends lowest has none of V–V at 2.96 Å, all of Fe–V at 3.47 Å and none of Fe–Fe at 3.63 Å opposed. The list leaves out further states, from +49 up.", "Band gap (rev-vdW-DF2): none, so it is a metal. The density of states at the Fermi level, averaged over about 0.1 eV, is 0.98 per eV per atom. Its spin polarisation is 98%, in favour of the spin of the negative moments. It is on the verge of being a half-metal, and isn't counted as one: the spin of the positive moments has a gap of 1.46 eV, with the Fermi level within 0.05 eV of its upper edge."]}, "run_times": {"this_calculation": ["VASP, rev-vdW-DF2 single point, 26 runs (14 atoms): from 38 s (5×5×5 k-mesh, light settings) to 6.2 min (4×4×4 k-mesh, spin-polarised, light settings) on 16 vCPUs, summing to 63 min.", "VASP, rev-vdW-DF2 single point, 3 runs (28 atoms, 64 k-points, spin-polarised, light settings): 3.0 to 10 min each on 32 vCPUs, summing to 21 min.", "The learned potential PET-OMat, finite-difference Hessian to precondition DFT's relaxation, 4 runs (14 atoms): 7 to 9 s each on 4 vCPUs (Intel Xeon), summing to 33 s.", "VASP, rev-vdW-DF2 relaxation, 4 runs (14 atoms, spin-polarised): from 6.0 min (5×5×5 k-mesh, 4 steps) to 16 min (7×7×7 k-mesh, 3 steps) on 16 vCPUs (Intel Xeon), summing to 48 min.", "VASP, rev-vdW-DF2 single point with band energies (14 atoms, 7×7×7 k-mesh, bands at 49 k-points, spin-polarised): 7.7 min on 16 vCPUs (Intel Xeon).", "Together these used 43 vCPU-hours."]}}